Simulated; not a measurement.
{"formula": "Pd6Au2Si", "space_group": "Amm2", "property": "electric field gradients and quadrupole couplings", "method": {"name": "r²SCAN", "program": "our DFT code", "known_error": "These runs use's own PAW data, which differ from the ground state's."}, "notes": ["The gradients are for atoms at rest. Vzz is the tensor's principal value of largest size. A coupling is the size of eQVzz/h, for the isotope's tabulated quadrupole moment Q (Stone, IAEA, INDC(NDS)-0833, 2021). A site's number counts its element's sites in the structure's order.", "Spin–orbit coupling is left out, which can move the gradients at and beside Au. In our tests it moved some heavy elements' by next to nothing, and Bi's in Bi₂Se₃ by over half."], "caution": "Some of these results are doubtful; see the notes after them.", "values": {"sites": {"Pd1": {"Vzz_1e21_V_per_m2": -6.28, "asymmetry": 0.84, "isotope": "105Pd", "quadrupole_coupling_size_MHz": 100, "highest_NQR_line_MHz": 27.2}, "Pd2": {"Vzz_1e21_V_per_m2": 1.73, "asymmetry": 0.41, "isotope": "105Pd", "quadrupole_coupling_size_MHz": 27.6, "highest_NQR_line_MHz": 8.02}, "Pd3": {"Vzz_1e21_V_per_m2": -7.57, "asymmetry": 0.88, "isotope": "105Pd", "quadrupole_coupling_size_MHz": 121, "highest_NQR_line_MHz": 32.6}, "Pd4": {"Vzz_1e21_V_per_m2": 5.42, "asymmetry": 0.13, "isotope": "105Pd", "quadrupole_coupling_size_MHz": 86.6, "highest_NQR_line_MHz": 25.9}, "Au": {"Vzz_1e21_V_per_m2": -4.98, "asymmetry": 0.14, "Vzz_axis": "at 36° to its shortest bond (to Pd)", "isotope": "197Au", "quadrupole_coupling_size_MHz": 65.9, "highest_NQR_line_MHz": 33.0}, "Si": {"Vzz_1e21_V_per_m2": 2.04, "asymmetry": 0.09}}}, "structure": {"cell": {"a": 2.87, "b": 12.833, "c": 7.549}, "sites": [["Pd", "2a", 0, 0, 0], ["Pd", "2b", 0.5, 0, 0.3325], ["Pd", "4d", 0, 0.1177, 0.582], ["Pd", "4e", 0.5, 0.1751, 0.8943], ["Au", "4d", 0, 0.1755, 0.2154], ["Si", "2b", 0.5, 0, 0.7434]], "relaxed_in": "r²SCAN", "starting_structure": "a calculated one from the Alexandria database"}, "ground_state": {"method": "r²SCAN", "program": "our DFT code", "energy_above_hull_meV_per_atom": 42, "magnetic_order": "none"}, "notes_on_the_results": {"notes": ["Among the atoms of Au, Vzz lies along 2 different directions.", "By Löwdin's projections in our DFT code, Au's d orbitals hold 9.73 electrons, and dxy + dx²−y² − (dxz + dyz)/2 − dz² is +0.01, with z along the axis of Vzz. These counts move charge from anions to cations, so they compare only between sites with like neighbours, and to about 0.03 electron. A positive imbalance makes Vzz more positive, but uneven p orbitals, which aren't counted, often outweigh it.", "The gradient at Pd1, Pd2, Pd3 and Pd4 is what is left of large parts that cancel. In our repeats of gradients over 0.3 × 10²¹ V/m² that passed our other checks, our DFT code's and VASP's sizes differed by over a quarter at 3 of 36 sites of Pd.", "The gradient at Au is less sure than the known error says. Those of linear gold(I) were 11 to 38% too small, and those of square-planar gold(III) up to 1.9 mm/s off, most of all where the measured one is near zero.", "At Pd1, Pd2, Pd3, Pd4 and Si, a coarser mesh of k-points may change the gradient by up to a quarter, or by 0.04 × 10²¹ V/m² where it is small.", "Where the asymmetry is near 1, Vzz's sign and axis say little."]}, "run_times": {"this_property": ["Our DFT code, r²SCAN single point with electric field gradients (9 atoms, 2,880 k-points): 3.9 min on 4 vCPUs (Intel Xeon).", "Our DFT code, r²SCAN single point with electric field gradients on a coarser k-mesh as a check (9 atoms, 1,320 k-points): 2.9 min on 4 vCPUs (Intel Xeon).", "Our DFT code, r²SCAN single point (9 atoms, 660 k-points): 75 s on 4 vCPUs (AMD EPYC).", "Together these used 32 vCPU-minutes."]}}